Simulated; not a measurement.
{"formula": "Sr2CoRuO6", "space_group": "C2/m", "property": "electric field gradients and quadrupole couplings", "method": {"name": "r²SCAN+U (U = 2.3 eV on Co)", "program": "dft", "known_error": "In our tests on 74 crystals, none a known magnet or with a U, 83 quadrupole couplings lay typically 10% from the measured ones, but small ones can be far off, and in four salts with nearly degenerate d orbitals Fe's Mössbauer splittings were mostly 1.6 to 3 times too large."}, "notes": ["The gradients are for atoms at rest. Vzz is the tensor's principal value of largest size. A coupling is the size of eQVzz/h, for the isotope's tabulated quadrupole moment Q (Stone, IAEA, INDC(NDS)-0833, 2021). A site's number counts its element's sites in the structure's order.", "The gradients are those of the magnetic state, whose order, uneven filling of the orbitals or slight distortion can give a site a gradient or an asymmetry that the structure's symmetry forbids. Where it makes a site's atoms differ, the largest is given. An NQR line leaves out the hyperfine field of that order, which would split it.", "The remaining notes are on the crystal's structure and ground state.", "A non-collinear magnetic order, of which none was calculated, may be lower.", "r²SCAN+U can choose the wrong magnetic order, or give one to a crystal that really has none.", "With a U, an order of the d orbitals can distort a crystal far more than it really does."], "caution": "The crystal's structure or ground state is in some doubt; see the notes after the results.", "structure": {"cell": {"a": 7.563, "b": 8.01, "c": 5.456, "beta": 133.59}, "sites": [["Sr", "4g", 0, 0.2493, 0], ["Co", "2c", 0, 0, 0.5], ["Ru", "2d", 0, 0.5, 0.5], ["O", "4h", 0, 0.2575, 0.5], ["O", "4i", 0.2135, 0, 0.4365], ["O", "4i", 0.2884, 0, 0.0131]], "relaxed_in": "r²SCAN+U (U = 2.3 eV on Co)", "starting_structure": "a calculated one from the Materials Project"}, "values": {"sites": {"Sr": {"Vzz_1e21_V_per_m2": -1.97, "asymmetry": 0.71, "isotope": "87Sr", "quadrupole_coupling_size_MHz": 14.5, "highest_NQR_line_MHz": 2.32}, "Co": {"Vzz_1e21_V_per_m2": 11.9, "asymmetry": 0.08, "Vzz_axis": "towards a neighbouring O", "isotope": "59Co", "quadrupole_coupling_size_MHz": 121, "highest_NQR_line_MHz": 26.0}, "Ru": {"Vzz_1e21_V_per_m2": 4.9, "asymmetry": 0.3, "isotope": "101Ru", "quadrupole_coupling_size_MHz": 54.5, "highest_NQR_line_MHz": 16.1}, "O1": {"Vzz_1e21_V_per_m2": 8.57, "asymmetry": 0.21, "isotope": "17O", "quadrupole_coupling_size_MHz": 5.3, "highest_NQR_line_MHz": 1.58}, "O2": {"Vzz_1e21_V_per_m2": 7.23, "asymmetry": 0.0, "isotope": "17O", "quadrupole_coupling_size_MHz": 4.48, "highest_NQR_line_MHz": 1.34}, "O3": {"Vzz_1e21_V_per_m2": 8.54, "asymmetry": 0.19, "isotope": "17O", "quadrupole_coupling_size_MHz": 5.28, "highest_NQR_line_MHz": 1.57}}}, "ground_state": {"method": "r²SCAN+U", "program": "dft", "energy_above_hull_meV_per_atom": 0, "magnetic_order": "antiferromagnetic", "kind_of_order_is_decided_in_this_method": false}, "notes_on_the_results": {"notes": ["By Löwdin's projections, Co's d orbitals hold 6.90 electrons, and dxy + dx²−y² − (dxz + dyz)/2 − dz² is +0.64, with z along the axis of Vzz. These counts move charge from anions to cations, so they compare only between sites with like neighbours, and to about 0.03 electron. A positive imbalance makes Vzz more positive, but uneven p orbitals, which aren't counted, often outweigh it.", "The remaining notes are on the crystal's structure and ground state.", "The crystal's relaxation began in space group R-3 with 10 atoms in the primitive cell, and didn't keep that symmetry.", "The electrons with a U may settle in several states, and this is the lowest that a search found in this cell.", "The crystal has moments on Ru, which has no U, and in our tests on such compounds the gap in r²SCAN+U was typically a third of HSE06's.", "The ground state leaves out spin–orbit coupling, which is strong on Ru, and can change or remove the moments, and with them the order and any gap."]}, "run_times": {"this_property": ["r²SCAN+U single point with electric field gradients (20 atoms, 216 k-points, spin-polarised): 57 s on 16 vCPUs (AMD EPYC).", "r²SCAN+U single point (20 atoms, 216 k-points, spin-polarised): 91 s on 16 vCPUs (AMD EPYC).", "Together these used 39 vCPU-minutes."]}}